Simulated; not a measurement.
{"step": "CH3C(O)CC(CH3)O* → CH3CCC(CH3)O* + O*", "face": "RuAl(100)", "about": "Part of a network of reactions for the thermal atomic layer deposition of RuAl on itself. The slab was cut from the crystal at rev-vdW-DF2's lattice (a = 2.993 Å), and is 8.8 Å thick, with its lowest 57% of atoms held and Al outermost. In rev-vdW-DF2 it had the lowest surface energy of 8 endings of 5 low-index faces that aren't polar, each in its smallest cell, at chemical potentials midway between those of the film's equilibria with its two neighbouring solids. In rev-vdW-DF2's tests of this slab with Cl, CO and an adatom, a finer k-mesh than the energies' moved an energy of adsorption by up to 0.02 eV (0.9%), a wider cell (where the site was the same) by 0.02 eV (0.9%), and more held layers by 0.02 eV (1.2%), where the percentages are of those energies' mean size.", "method": "Plane-wave PAW DFT in our DFT code. rev-vdW-DF2 made the structures and vibrations, from starts that learned potentials proposed, and r²SCAN+rVV10, optB88-vdW and RPBE are single points on those structures. optB88-vdW is close kin to rev-vdW-DF2, so their agreement shows little, and RPBE has no dispersion, so it binds large fragments too weakly. A star marks what is adsorbed. Each fragment is alone in its cell on a clean face, where a film that grows is crowded and rough. Energies are electronic, with no zero-point energy unless they say so. The slab is Al48Ru36, with its lowest 48 atoms held, in a cell of 1.07 nm² by 27.5 Å, with a dipole correction. Its k-mesh is 2×2 shifted for structures and 3×3 for energies, which are extrapolated from a Gaussian smearing of 0.2 eV. Each energy had a search for lower electronic states. rev-vdW-DF2's also tested for a magnet, and the other methods have spin only where it found one. Wavenumbers are with the slab held still, so by the reduced mass the stretch of a bond to one of its atoms is too low, by up to about half where that atom is much the lighter. Reactants and products are each at their lowest found, and apart, from runs that aren't among those timed here. Atoms count as bonded within 1.22 times the sum of their covalent radii plus 0.1 Å, and hollows of different stacking aren't told apart.", "search": "The learned potential PET-MAD began 18 scans and 40 guesses with the bonds half made, and refined the lowest, which it also tried at 24 other places. Another learned potential climbed from 32 copies of the lowest tops. DFT tried 2 of the lowest paths, and a lower one may exist. Moves between sites and conformers are taken to be faster than the step. One calculator jumped between all these structures, which is the likely cause of any warning on its trajectory's energy.", "known_errors": ["Against 15 barriers of small molecules on Ru, Rh, Ir and NiAl, derived from measurements (three are those of functionals that match molecular beams, one of them RPBE), the mean absolute error was 0.41 eV (46% of the mean size) in rev-vdW-DF2, 0.50 (55%) in r²SCAN+rVV10, 0.35 (39%) in optB88-vdW and 0.16 (18%) in RPBE. On average rev-vdW-DF2 put the 7 from the gas 0.56 eV (77%) too low, the 5 splittings on the surface 0.29 eV (31%) too low and the 3 recombinations 0.28 eV (22%) too high. In rev-vdW-DF2, 29 differences between them of over 0.2 eV (0.87 on average) were 58% off, and 86% had the right sign. So rev-vdW-DF2 missed our pass mark (0.2 eV and 25%, with differences under 50% off and 85% right in sign). RPBE met it. Trends between faces are barely tested. No measured case had a halogen, a precursor or a large ligand, or was on Mo or a silicide.", "A random 162 steps were searched again on PET-MAD alone, about three times as hard and from another seed. In rev-vdW-DF2 its top was over 0.1 eV lower (about 14% of a typical barrier) in 24, and that much higher in 11. Only 10 of the lower ones were converged saddles that lead to the products, and those were at most 0.5 eV lower.", "As a test of the program alone, VASP made r²SCAN+rVV10 single points on the same structures for 1099 steps of smaller fragments without spin. Its barriers differed from our DFT code's by a mean 0.004 eV (0.6% of their mean size), and by at most 0.03."], "outcome": "The top is a saddle that was converged on DFT's forces, with a negative curvature along its mode. DFT relaxations from its two sides gave the structures before and after it. Those could stop at 0.05 eV/Å, so either may be a shelf and no true minimum.", "top_above_the_reactants_eV": {"rev-vdW-DF2": 1.08, "r²SCAN+rVV10": 1.21, "optB88-vdW": 1.02, "RPBE": 1.41, "range": "0.39 eV, 33% of their mean size (0.19 eV without RPBE)"}, "reaction_energy_eV": {"rev-vdW-DF2": 0.4, "r²SCAN+rVV10": 0.63, "optB88-vdW": 0.28, "RPBE": 0.49, "range": "0.35 eV, 78% of their mean size (0.35 eV without RPBE)", "signs": "agree"}, "rates": {"about": "By transition-state theory, at kT/h over the highest in free energy of the top and the two sides, with no tunnelling, diffusion or count of equivalent paths. Where two fragments meet, a constant is per site, and is to be multiplied by both coverages. The adsorbate's atoms vibrate harmonically on a rigid slab, with imaginary modes and those under 50 cm⁻¹ raised to that, which understates the entropy of what is loosely bound.", "°C": [200, 300, 400], "forward": {"rev-vdW-DF2_zero_point_change_to_the_top_eV": -0.09, "rev-vdW-DF2_prefactor_over_the_top_at_300_°C_per_s": "1.5e+12", "log10_rate_constant_per_s": {"rev-vdW-DF2": [1.5, 3.4, 4.8], "r²SCAN+rVV10": [0.1, 2.3, 3.8], "optB88-vdW": [2.2, 4.0, 5.2], "RPBE": [-2.0, 0.5, 2.3], "range": [4.2, 3.5, 2.9], "range_without_RPBE": [2.1, 1.7, 1.4]}}, "backward": {"rev-vdW-DF2_zero_point_change_to_the_top_eV": 0.0, "rev-vdW-DF2_prefactor_over_the_top_at_300_°C_per_s": "4.0e+11", "log10_rate_constant_per_s": {"rev-vdW-DF2": [4.4, 5.6, 6.5], "r²SCAN+rVV10": [5.4, 6.5, 7.2], "optB88-vdW": [3.8, 5.1, 6.1], "RPBE": [1.8, 3.5, 4.7], "range": [3.6, 3.0, 2.5], "range_without_RPBE": [1.6, 1.4, 1.1]}}}, "in_rev-vdW-DF2": {"apart": {"CH3C(O)CC(CH3)O*": "O to 1 Al (×2); C to 1 Al", "CH3CCC(CH3)O*": "C to 1 Al; O to 1 Al", "O*": "O to 2 Al"}, "along_the_path": {"before": {"eV_against_the_top_on_the_structures_mesh": -1.04, "parting_C5–O6_Å": 1.31, "bonded": "O to 1 Al (×2); C to 1 Al"}, "top": {"eV_against_the_top_on_the_structures_mesh": 0.0, "parting_C5–O6_Å": 1.98, "bonded": "C to 1 Al (×2); O to 2 Al; O to 1 Al"}, "after": {"eV_against_the_top_on_the_structures_mesh": -0.53, "parting_C5–O6_Å": 3.6, "bonded": "C to 1 Al (×2); O to 2 Al; O to 1 Al"}}, "at_the_top": {"bonds_to_the_slab_Å": {"C5–Al(s)": [2.05], "O6–Al(s)": [1.86, 1.89], "C7–Al(s)": [2.0], "O13–Al(s)": [1.83]}, "own_bonds_Å": {"C1–C5": 1.49, "C5–C7": 1.43, "C7–C8": 1.4, "C8–C9": 1.5, "C8–O13": 1.33}, "bader_charge_e": -3.1, "bader_charges_e": {"C1": 0.04, "C5": -0.41, "O6": -1.4, "C7": -0.66, "C8": 0.61, "C9": 0.02, "O13": -1.35}, "work_function_eV": {"clean": 3.36, "with_it": 3.6}, "largest_move_of_a_slab_atom_Å": 0.21, "wavenumbers_cm-1": "199i 66 118 129 149 156 218 249 251 292 308 340 387 445 502 515 597 668 821 923 973 984 996 1063 1220 1237 1333 1339 1381 1399 1431 1433 1444 2896 2909 2969 2985 2999 3067", "structure_Å": "C1 0.00 0.00 3.17; H2 1.01 -0.01 3.62; H3 -0.70 -0.41 3.91; H4 -0.26 1.05 2.98; C5 0.05 -0.78 1.90; O6 -1.70 -0.24 1.16; C7 0.16 -2.20 1.77; C8 0.98 -3.06 2.50; C9 1.54 -2.77 3.87; H10 0.91 -2.10 4.46; H11 2.55 -2.32 3.78; H12 1.67 -3.72 4.40; O13 1.47 -4.19 1.98; Al(s) 0.97 -0.33 0.13; Al(s) -1.53 1.27 0.09; Al(s) -3.04 -1.10 0.13; Al(s) -0.62 -2.86 0.04; Al(s) 1.76 -4.49 0.20"}}, "run_times": ["a search for a fragment's poses with the learned potential PET-MAD (97 atoms): 675 s on 16 vCPUs (AMD EPYC).", "a search for a step's saddles with the learned potential PET-MAD (97 atoms): 1,094 s on 16 vCPUs (AMD EPYC).", "rev-vdW-DF2 search for a saddle and its ends in our DFT code, with the learned potential PET-MAD choosing the steps, 2 runs (97 atoms): 535 to 583 s each on 16 vCPUs (AMD EPYC).", "rev-vdW-DF2 relaxation of a slab in our DFT code (84 atoms): 28 s on 16 vCPUs (AMD EPYC).", "rev-vdW-DF2 single point on a slab in our DFT code, with a search for lower electronic states, 3 runs (84 to 97 atoms): 16 to 356 s each on 16 vCPUs (AMD EPYC).", "r²SCAN+rVV10 single point on a slab in our DFT code, with a search for lower electronic states, 2 runs (84 to 97 atoms): 105 to 116 s each on 16 vCPUs (AMD EPYC).", "optB88-vdW single point on a slab in our DFT code, with a search for lower electronic states, 2 runs (84 to 97 atoms): 30 to 60 s each on 16 vCPUs (AMD EPYC).", "RPBE single point on a slab in our DFT code, with a search for lower electronic states, 2 runs (84 to 97 atoms): 25 to 37 s each on 16 vCPUs (AMD EPYC).", "searches for saddles and their ends with a learned potential, and not DFT (97 atoms): 25 s on one shared H100.", "rev-vdW-DF2 force constants of an adsorbate by finite differences in our DFT code, 3 runs (97 atoms): 246 to 522 s each on 16 vCPUs (AMD EPYC)."]}